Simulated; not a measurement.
{"formula": "Ba2SrHf2O7", "space_group": "I4/mmm", "property": "orbital make-up of the electronic states", "method": {"name": "r²SCAN, with Löwdin's projections of the states", "program": "our DFT code", "known_error": "In our tests on 61 crystals, our DFT code and VASP agreed within 0.05 eV on a centre and 1 point on a share nine times in ten, but another choice of orbitals often changes a share by 10 to 60% of itself, and typically moves a centre by 0.1 eV, or by 0.3 for an early metal's d and 0.7 for a metal's p."}, "notes": ["Our DFT code projects the states on free atoms' orbitals, made orthogonal by Löwdin's method, and our own script averages over energy, so counts and shares are approximate.", "A shell's centre is the mean energy of the middle 80% of its filled states, over all its element's atoms, and its marks are the means around their 10% and 90% points. Its count includes its share of the bonds, so a formally empty shell has one too.", "What a shell has below the lowest energy that is counted, as in the 2s bands of N, O and F, is left out, so its count can be short.", "Energies are from the valence-band top, and states are counted down to −12 eV, or −17 for Ba 5p. A shell may have gaps between its marks, so its centre is a mean and needn't be a level. Weight in a distant band can pull a mark far out, and the centre too.", "The shares of the highest filled and the lowest empty state are means over any states that are degenerate with them. Those within 0.3 eV can differ, since a flatter band nearby can outweigh that state.", "The rest of the states lies in shells that aren't named, such as most elements' outer s, or in no orbital, as between the atoms. Most metals' empty p shells aren't projected on, so their neighbours' counts and shares take in part of that weight.", "The empty d shells of Ba and Sr are projected on for the shares, and not for the counts.", "The d shells of Ba and Sr are wide enough to take in part of the neighbours' states, so their weight in the filled states can be too high.", "These states are calculated without spin–orbit coupling, which would split Ba 5p and Hf 5d.", "The remaining notes are on the crystal's structure and ground state.", "The gap in r²SCAN is typically 20 to 30% too narrow, by our tests."], "structure": {"cell": {"a": 4.145, "c": 21.689}, "sites": [["Ba", "4e", 0, 0, 0.1856], ["Sr", "2a", 0, 0, 0], ["Hf", "4e", 0, 0, 0.4048], ["O", "2b", 0, 0, 0.5], ["O", "4e", 0, 0, 0.3082], ["O", "8g", 0, 0.5, 0.093]], "relaxed_in": "r²SCAN", "starting_structure": "a calculated one from the Alexandria database"}, "values": {"filled_shells": {"Ba 5p": {"electrons_per_atom": 5.9, "centre_eV": -10.66, "lower_mark_eV": -10.9, "upper_mark_eV": -9.8}, "Hf 5d": {"electrons_per_atom": 1.8, "centre_eV": -2.74, "lower_mark_eV": -4.2, "upper_mark_eV": -1.4}, "O 2p": {"electrons_per_atom": 5.1, "centre_eV": -1.58, "lower_mark_eV": -3.4, "upper_mark_eV": -0.3}}, "shares_within_0.3_eV_of_the_valence_band_top_percent": {"O 2p": 94, "Ba 5d": 2, "Sr 4d": 1, "the rest": 3}, "shares_within_0.3_eV_of_the_conduction_band_bottom_percent": {"Ba 5d": 68, "Hf 5d": 22, "Sr 4d": 3, "O 2p": 3, "the rest": 4}, "shares_of_the_highest_filled_state_percent": {"O 2p": 98, "Ba 5d": 1, "the rest": 2}, "shares_of_the_lowest_empty_state_percent": {"Ba 5d": 87, "Sr 4d": 5, "O 2p": 3, "the rest": 5}}, "ground_state": {"method": "r²SCAN", "program": "our DFT code", "energy_above_hull_meV_per_atom": 36, "magnetic_order": "none"}, "notes_on_the_results": {"notes": ["The highest energy at which Ba 5p holds most of the states is −10.29 eV, and the next band begins 0.65 eV above that."]}, "run_times": {"this_property": ["Our DFT code, r²SCAN single point with density of states, 2 runs (12 atoms, 6×6×6 k-mesh, 14×14×14 k-mesh for the density of states): 22 to 24 s each on 16 vCPUs (AMD EPYC).", "Of these, the runs added for the analysis of the shells (methods run: r²SCAN) used 5.9 vCPU-minutes.", "Of these, the runs added for the analysis of the band edges (methods run: r²SCAN) used 6.4 vCPU-minutes.", "A calculation may also rest on runs that weren't added for it."]}}